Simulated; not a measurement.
{"material": "amorphous SnO₂", "defect": "Al in place of Sn", "method": "These results are calculated by density functional theory, in the hybrid HSE06 unless a key names another functional. The film is modelled by 6 periodic cells, with no surface, which were chosen from 8 for a low energy and a wide gap. First the learned potential PET-MAD-S 1.6 quenched them from the melt at about 60 K/ps, with springs to keep hot anions from pairing. r²SCAN then aged each by keeping whichever of over 100 local disturbances lowered it, and r²SCAN+rVV10 relaxed it to zero stress. Plain r²SCAN then relaxed its atoms once more. Each site is a random Sn atom of a cell. The film only relaxes about the defect, and isn't melted or annealed with it, so an impurity that was there during growth may be bonded otherwise. Our plane-wave PAW DFT code relaxed each charge at fixed volume and spin, first in r²SCAN (500 eV) from distorted starts and from the neighbouring charges' structures, and then in HSE06 (450 eV) from the best of those, at the k-point (¼, ¼, ¼), with Γ too for the band edges. Spin–orbit coupling and zero-point motion are left out. Charged cells have Kumagai and Oba's correction, and vertical levels that of Gake et al., both in our own code, with the film's dielectric constants from perturbation theory in r²SCAN, at Γ in one to three of its cells.", "known_error": "In our tests, mostly on vacancies, H and main-group guests in oxides and nitrides, a site's thermodynamic level in HSE06 moved by 0.05 eV in VASP at the same structures (root mean square), by 0.2 in a cell four times as large, and by 0.2 with 60% more starts, which moved a mean of six sites by 0.1. Most hardly moved, and a few by 1 eV or more. Those starts moved HSE06's vertical levels by 0.4 eV, and formation energies in both HSE06 and r²SCAN by 0.2, apart from two sites in Si₃N₄. Where we compared them, HSE06's gaps of such cells lay from about 1.5 eV under measured ones (SiO₂ and AlN) to about 1 over (Nb₂O₅), so whether a level near an edge is in a real film's gap isn't settled.", "check_against_measurements": "In HSE06, eleven vertical levels in amorphous oxides were 0.9 eV from measured absorption, photoemission and detrapping energies (root mean square), which misses our bar of 0.6, though an absorption also has the attraction that these leave out. The error in a change was 1.2 eV, against 2.1 for predicting none. HSE06's thermodynamic levels in two silicate glasses failed against redox potentials in melts: under 80% of pairs were in order, and changes were worse than predicting none. A melt compensates each charge and these cells don't, and the errors follow the defect's charge, by about 1 eV for each unit.", "definitions": "A level is the Fermi level at which two relaxed charges are equal in energy, whatever barrier lies between them. A vertical level keeps the atoms of its first charge, and has no attraction between electron and hole. Each method's edges are its own highest filled and lowest empty levels of the same cell with nothing added. They can be tail states, and they and the film's own traps can lie on the miscoordinated atoms that a fast quench leaves. U is the level at which a charge gains an electron less that at which it loses one. It is given only at sites where every carrier is on or beside the defect, and the spin on the Al changes in both steps with no bond between anions made or broken, so its mean needn't be the difference of the mean levels. A carrier counts as spread if under about half of it lies in a sphere of 15 atoms' volume. So small a cell can't hold a shallow, hydrogen-like state. A state with no unpaired electron is spin-restricted. Each method has its own state of each charge, which is the lowest that it found, except that one with a spread carrier has to be 0.7 eV lower to count, and one with a carrier trapped elsewhere 0.5 eV. Charges that weren't tried can be lower, as the film itself can trap further carriers. A bond is any contact within 0.45 Å of the covalent radii's sum that no third atom bridges at over 80°. Formation energies have the Fermi level at the method's own valence edge, and exchange atoms with fcc Al and grey Sn. They leave out what the glass itself gained, where undoing the defect shows a gain. If the Al held all the change, its formal valence would be the charge plus 4. An atom's spin or share is that in its Voronoi cell.", "charges_tried": ["0", "−1"], "site": "4 of 6", "place_angstrom": [4.68, 10.48, 4.02], "bonds_of_the_Sn_that_was_there_in_r2scan": "O at 2.04, O at 2.04, O at 2.05, O at 2.11, O at 2.12, O at 2.12 Å", "the_host_cells_atoms_by_number_of_bonds_in_r2scan": {"O": {"2": 5, "3": 63, "4": 2}, "Sn": {"5": 5, "6": 28, "7": 2}}, "structure_before_relaxing_made_from_the_r2scan_host": {"lattice_angstrom": [[11.402, 0.117, -0.238], [0.113, 10.797, -0.205], [-0.235, -0.208, 10.659]], "positions_angstrom": {"O1": [2.22, 2.74, 1.47], "O2": [10.14, 9.42, 7.21], "O3": [3.36, 10.48, 5.67], "O4": [4.82, 5.14, 2.69], "O5": [4.59, 1.64, 4.82], "O6": [10.45, 1.57, 7.45], "O7": [7.07, 0.49, 0.12], "O8": [5.17, 8.5, 3.96], "O9": [1.44, 6.41, 10.57], "O10": [8.91, 8.32, 10.08], "O11": [3.49, 7.62, 2.02], "O12": [1.9, 9.0, 4.28], "O13": [7.4, 3.14, 1.18], "O14": [3.77, 1.87, 7.65], "O15": [5.37, 4.97, 5.31], "O16": [0.15, 0.41, 1.94], "O17": [3.04, 10.52, -0.05], "O18": [6.83, 8.38, 1.45], "O19": [1.16, 1.47, 4.65], "O20": [9.75, 6.86, 6.24], "O21": [1.24, 2.93, 6.63], "O22": [5.2, -0.11, 2.29], "O23": [4.04, 1.62, 10.19], "O24": [9.22, 9.83, 1.95], "O25": [0.78, 7.86, 6.42], "O26": [7.32, 1.51, 8.49], "O27": [4.08, 4.76, 0.13], "O28": [5.25, 10.15, 8.38], "O29": [9.71, 6.1, 0.91], "O30": [0.21, 1.46, 10.11], "O31": [10.88, 10.2, 4.36], "O32": [9.63, 2.24, 1.26], "O33": [7.23, 6.4, 6.62], "O34": [8.12, 0.89, 6.21], "O35": [3.98, 7.84, 10.3], "O36": [1.44, 0.55, 8.09], "O37": [11.1, 7.4, 3.46], "O38": [4.69, 7.66, 6.62], "O39": [7.44, 8.8, 7.42], "O40": [0.36, 9.16, 9.96], "O41": [5.99, 3.77, 9.64], "O42": [0.21, 4.2, 0.44], "O43": [2.89, 9.01, 8.07], "O44": [4.55, 4.91, 7.85], "O45": [6.12, 10.11, 5.53], "O46": [9.46, 0.08, 9.95], "O47": [8.53, 8.98, 4.76], "O48": [6.99, 6.7, 4.02], "O49": [4.88, 2.65, 2.16], "O50": [3.11, 3.71, 5.02], "O51": [2.17, 5.82, 7.39], "O52": [9.02, 3.25, 9.31], "O53": [7.16, 3.84, 6.95], "O54": [2.89, 0.24, 3.04], "O55": [7.54, 0.88, 3.23], "O56": [1.36, 5.55, 2.45], "O57": [0.16, 5.04, 5.16], "O58": [2.07, 3.61, 9.36], "O59": [10.77, 6.77, 8.64], "O60": [11.27, 3.57, 2.83], "O61": [9.79, 1.86, 4.08], "O62": [2.92, 6.83, 4.86], "O63": [10.98, 4.37, 7.98], "O64": [6.67, 5.95, 1.2], "O65": [8.96, 4.8, 3.41], "O66": [6.96, 3.39, 4.07], "O67": [8.33, 5.88, 9.1], "O68": [6.23, 6.97, 9.26], "O69": [9.41, 3.76, 5.83], "O70": [1.0, 8.77, 1.81], "Sn71": [8.86, 0.12, 4.51], "Sn72": [2.14, 4.84, 0.61], "Sn73": [2.79, 1.8, 5.85], "Sn74": [1.85, 7.33, 3.16], "Sn75": [6.54, 5.22, 8.24], "Sn76": [3.58, 5.39, 6.1], "Sn77": [9.15, 7.83, 8.05], "Sn78": [2.14, 8.26, 10.86], "Sn79": [5.74, 4.19, 1.05], "Sn80": [10.49, 8.4, 5.16], "Sn81": [8.48, 2.84, 2.86], "Sn82": [4.77, 8.16, 8.59], "Sn83": [5.46, 7.08, 2.52], "Sn84": [7.95, 7.13, 0.25], "Sn85": [10.74, 5.54, 2.77], "Sn86": [0.23, 2.34, 1.35], "Sn87": [2.69, 8.52, 6.11], "Sn88": [0.23, 5.89, 7.07], "Sn89": [6.62, 8.07, 5.49], "Sn90": [11.21, 3.16, 4.88], "Sn91": [10.58, 9.77, 0.51], "Sn92": [3.67, 1.19, 1.41], "Sn93": [4.03, 3.37, 9.06], "Sn94": [10.11, 5.09, 9.69], "Sn95": [1.11, 10.56, 3.38], "Sn96": [3.26, 0.17, 8.91], "Sn97": [7.62, 4.99, 5.15], "Sn98": [8.7, 2.59, 7.31], "Sn99": [7.24, 10.33, 1.57], "Sn100": [11.01, -0.07, 8.61], "Sn101": [0.64, 2.56, 8.49], "Sn102": [4.91, 3.5, 4.0], "Sn103": [6.89, 10.73, 7.26], "Sn104": [8.13, 1.72, 10.36], "Al105": [4.68, 10.48, 4.02]}}, "gap_in_hse06_ev": 2.2, "gap_in_r2scan_ev": 1.12, "levels": [{"charges": "0/−1", "above_valence_edge_in_hse06_ev": 0.82, "below_conduction_edge_in_hse06_ev": 1.38, "above_valence_edge_in_r2scan_ev": 0.01, "notes_on_hse06": ["Here the spin changes on the atoms beside the Al, and hardly on the Al itself."]}], "vertical_levels": [{"from_charge": "0", "to_charge": "−1", "above_valence_edge_in_hse06_ev": 2.76, "below_conduction_edge_in_hse06_ev": -0.57, "notes_on_hse06": ["Here it lies within the conduction band."]}], "states_in_hse06": [{"charge": "0", "unpaired_electrons": 1, "carriers": "on or beside the defect", "lowest_of_the_charges_tried_at_fermi_levels": "below 0.82 eV", "formation_energy_in_r2scan_ev": -1.29, "bonds_of_the_added_Al": "O at 1.83, O at 1.86, O at 1.89, O at 1.89, O at 1.99, O at 2.22 Å", "atoms_with_most_spin": [{"atom": "O22", "spin": 0.73, "from_the_added_atom_angstrom": 1.8, "bonds": "Al at 1.83, Sn at 2.04 Å"}, {"atom": "O8", "spin": 0.25, "from_the_added_atom_angstrom": 2.0, "bonds": "Al at 1.99, Sn at 2.08, Sn at 2.19 Å"}], "other_minima": [{"uncorrected_energy_over_this_in_hse06_ev": -0.39, "unpaired_electrons": 1, "carriers": "some trapped elsewhere in the film"}, {"uncorrected_energy_over_this_in_hse06_ev": 0.29, "unpaired_electrons": 1}], "unpaired_electrons_tried_in_either_method": [1], "starts": {"HSE06": 4, "r²SCAN": 10}, "largest_force_ev_per_angstrom": 0.022, "relaxed_positions_of_atoms_that_moved_over_0.15_angstrom": {"O7": [7.06, 0.47, 0.32], "O22": [5.55, -0.35, 2.91], "O24": [9.33, 9.62, 1.94], "O54": [3.06, 0.18, 3.01], "O55": [7.79, 0.88, 3.21], "Sn71": [8.96, 0.18, 4.65], "Sn92": [3.49, 1.29, 1.4], "Sn99": [7.43, 10.22, 1.7], "Al105": [4.75, 10.52, 4.29]}}, {"charge": "−1", "unpaired_electrons": 0, "lowest_of_the_charges_tried_at_fermi_levels": "above 0.82 eV", "formation_energy_in_r2scan_ev": -1.28, "correction_included_in_hse06_ev": 0.28, "bonds_of_the_added_Al": "O at 1.91, O at 1.91, O at 1.95, O at 1.97, O at 2.03, O at 2.06 Å", "unpaired_electrons_tried_in_either_method": [0], "starts": {"HSE06": 2, "r²SCAN": 7}, "largest_force_ev_per_angstrom": 0.022, "relaxed_positions_of_atoms_that_moved_over_0.15_angstrom": {"O3": [3.4, 10.44, 5.52], "O22": [5.25, -0.05, 2.46]}}]}